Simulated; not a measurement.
{"formula": "La9Sb16Br3", "space_group": "P6_3/m", "property": "relaxed structure and formation energy", "method": {"name": "r²SCAN+rVV10", "program": "dft"}, "notes": ["A learned potential took the relaxation's first steps, and DFT finished it. No distortion of lower symmetry was looked for, except any that an order of spins or orbitals brings, so the crystal may be unstable against one.", "The values with spin–orbit coupling rest on a further run, with no atom moved. All the others leave it out.", "The hull is built from a list of measured and predicted phases of these elements, in the same method. Most of those were relaxed by a learned potential and then loosely by DFT, which in a few left the potential's cell as it was.", "A label such as La1 counts that element's sites, in the structure's order.", "Our list of phases has no other structure of this formula, so none was compared."], "caution": "Some of these results are doubtful; see the notes after them.", "values": {"formation_energy_eV_per_atom": -1.25, "energy_above_hull_meV_per_atom": 0, "cohesive_energy_eV_per_atom": 4.37, "band_gap_eV": 0.25, "gap_is_direct": false, "least_direct_gap_eV": 0.27, "density_g_per_cm3": 6.68, "volume_Å3_per_atom": 30.52, "magnetic_order": "none", "formation_energy_with_spin_orbit_eV_per_atom": -1.252, "band_gap_with_spin_orbit_eV": 0.21, "least_direct_gap_with_spin_orbit_eV": 0.21, "dimensions_of_bonding": 3, "is_polar": false, "nearest_neighbours_Å": {"La–Br": 3.02, "Sb–Sb": 3.03, "La–Sb": 3.27}, "neighbours": {"La1 and La3": "9 Sb at 3.27 to 3.44 Å", "La2": "3 Br (2 at 3.02 and 1 at 3.12 Å) and 6 Sb (3 at 3.39, 2 at 3.40 and 1 at 3.50 Å)", "Sb1": "6 La at 3.27 Å [trigonal prism]", "Sb2 and Sb3": "2 Sb at 3.03 to 3.11 Å and 5 La at 3.31 to 3.50 Å", "Sb4 and Sb5": "4 Sb at 3.09 to 3.14 Å and 4 La at 3.39 to 3.42 Å", "Sb6": "4 Sb (2 at 3.03 and 2 at 3.14 Å) and 4 La (2 at 3.36, 1 at 3.37 and 1 at 3.39 Å)", "Br": "3 La (2 at 3.02 and 1 at 3.12 Å) [distorted BrLa₃ trigonal pyramid]"}, "lowest_mixture_of_other_formulas": [{"formula": "La7Sb11Br4", "space_group": "Pnma", "share_of_atoms": 0.589, "formation_energy_eV_per_atom": -1.396, "structure_is_from": "the Materials Project"}, {"formula": "LaSb2", "space_group": "Cmce", "share_of_atoms": 0.402, "formation_energy_eV_per_atom": -1.043, "structure_is_from": "the Materials Project"}, {"formula": "Sb", "share_of_atoms": 0.009}], "energy_above_that_mixture_meV_per_atom": -8}, "measured": ["Measured at an unlisted temperature: a = 21.232 Å and c = 4.323 Å (Zheng et al., Inorganic Chemistry, 2005; COD 1100717). The relaxed volume is 1.3% larger. In the measured cell, the relaxed fractional coordinates put every atom within 0.05 Å of its measured place.", "Measured: volume 30.14 Å³/atom (293 K, diffraction)."], "structure": {"cell": {"a": 21.373, "c": 4.32}, "sites": [["La", "6h", 0.0068, 0.4006, 0.25], ["La", "6h", 0.0936, 0.2449, 0.25], ["La", "6h", 0.5416, 0.2328, 0.25], ["Sb", "2c", "1/3", "2/3", 0.25], ["Sb", "6h", 0.0119, 0.7263, 0.25], ["Sb", "6h", 0.1034, 0.5865, 0.25], ["Sb", "6h", 0.1775, 0.4278, 0.25], ["Sb", "6h", 0.357, 0.1319, 0.25], ["Sb", "6h", 0.5083, 0.3711, 0.25], ["Br", "6h", 0.1478, 0.0504, 0.25]], "relaxed_in": "r²SCAN+rVV10", "before_relaxation": {"source": "a measured one from the Crystallography Open Database", "space_group": "P6_3/m", "cell": {"a": 21.232, "c": 4.323}, "sites": [["La", "6h", 0.0073, 0.4013, 0.25], ["La", "6h", 0.0947, 0.2464, 0.25], ["La", "6h", 0.5418, 0.2327, 0.25], ["Sb", "2c", "1/3", "2/3", 0.25], ["Sb", "6h", 0.0095, 0.7245, 0.25], ["Sb", "6h", 0.1033, 0.5879, 0.25], ["Sb", "6h", 0.1787, 0.4287, 0.25], ["Sb", "6h", 0.3574, 0.1316, 0.25], ["Sb", "6h", 0.5085, 0.3716, 0.25], ["Br", "6h", 0.148, 0.0499, 0.25]]}}, "notes_on_the_results": {"notes": ["With a gap as narrow as this crystal's, r²SCAN+rVV10 can put the wrong valley lowest, as it does in Ge.", "Through its 3 Br, La2 shares corners with 6 La (La–Br–La 91 to 111°). That count leaves out Sb.", "The formation energy is relative to double hcp La, rhombohedral Sb and solid Br₂.", "The relaxed crystal is itself among the listed phases, one from the Materials Project, and the Materials Project or the COD lists a sample in its space group.", "No moments survive from a start with parallel spins.", "The band gap is indirect, from M to Γ. At their nearest, the two edges' k-points lie 0.17 Å⁻¹ apart. The least direct gap lies at a point near k = (0.22, 0, 0). Here k is in the reciprocal axes of the conventional cell.", "Spin–orbit coupling changes the gap by at most a third, and on average narrows the direct gaps by under a third of the least one, so the bands are taken not to be inverted by it. Its band edges weren't searched for again with spin–orbit coupling, so its gap with that may be too wide.", "In r²SCAN+rVV10, a gap as narrow as this crystal's is often half the real one, or less."], "on_the_method": {"known_error": "On compounds with a large volume per atom in our tests, it missed measured formation enthalpies by 0.06 eV per atom and volumes by 1.7% on average. Its competing phases and elements may have used any of our builds. Put on one zero, their energies agreed within 0.13 meV per atom in nine of ten, but about one magnetic run in fifty ended in another state."}}, "run_times": {"relaxation_and_ground_state": ["The learned potential PET-MAD, first guess at the structure, which DFT may not use (56 atoms): 19 s on 4 vCPUs (AMD EPYC).", "r²SCAN+rVV10 single point, 6 runs (56 atoms): from 37 s (36 k-points) to 2.0 min (24 k-points, spin-polarised) on 16 vCPUs (Intel Xeon), summing to 6.1 min.", "r²SCAN+rVV10 relaxation (56 atoms, 28 k-points, 6 steps): 2.2 min on 16 vCPUs (Intel Xeon).", "r²SCAN+rVV10 single point with band energies, 3 runs (56 atoms, 28 k-points): from 41 s (bands at 14 k-points) to 2.2 min (bands at 26 k-points) on 16 vCPUs, summing to 5.1 min.", "r²SCAN+rVV10+SOC single point with band energies (56 atoms, 24 k-points, bands at 11 k-points): 5.3 min on 16 vCPUs (Intel Xeon).", "Together these used 5.0 vCPU-hours."]}}